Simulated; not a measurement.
{"material": "amorphous Ta₅₇Hf₄₃ oxide", "family": "amorphous high-κ oxides", "design": {"base": "Ta", "second": "Hf", "second_percent": 43, "third": null, "third_percent": 0, "fourth": null, "fourth_percent": 0, "nitrogen": 0}, "nominal_atomic_percent": {"Hf": 13.09, "O": 69.56, "Ta": 17.35}, "method": "One cell of this glass, which learned potentials quenched from the melt and DFT then relaxed. One cell's values scatter about the glass's. Springs kept the hot anions from pairing. So fast a quench leaves more disorder than a real glass has, and the composition may really crystallise or unmix. VASP then calculated the cells in r²SCAN+rVV10 at one k-point, without spin. A cell counts as relaxed if no force is over 0.15 eV/Å. A learned potential proposes how the ions follow a strain or a field, and directions in which it slides are pinned. That can leave one cell's modulus a fifth too high. The moduli are Voigt's averages, an upper bound. Neighbours are counted within 1.32 times the cation's usual distance to its three nearest anions, and their means are over the cations. The mean bond length averages each kind of bond's median. The formation energy is from the elements' crystals and molecules, whose runs had their own cutoff and k-meshes, with no correction. The electrons' responses are plain r²SCAN's. The spectrum is of independent electrons on a finer mesh, with the empty bands raised by HSE06's shift. Tauc's line is fitted where α is 30,000 to 200,000 per cm, and no gap is given where it ends well below the cells' lowest transitions. The index is at 633 nm, from ε∞ in a finite field, with that spectrum's dispersion.", "check_against_measurements": {"summary": "Against measurements on dense films and bulk glasses of oxides and oxynitrides, this method's mean error, and its root-mean-square error in a change, were: density 1% low and 5% (45 cases); Young's modulus 18% low and 21% (29 cases); index 1% high and 3% (34 cases); dielectric constant κ 3% low and 37% (76 cases); Tauc gap 13% low and 23% (31 cases, and 1 with no value). Over amorphous materials of all sorts, they were 1% high and 2% for 50 bond lengths, and 1% high and 13% for 53 coordination numbers. No formation energy or thermal conductivity was compared.", "properties": {"density": {"bar": "met", "least_change_taken_as_resolved": "12%"}, "Young's modulus": {"bar": "missed, with an error in a change of 21% (23% among films), against a bar of 11% and 64% for predicting no change", "least_change_taken_as_resolved": "26%"}, "refractive index": {"bar": "missed, with an error in a change of 4.1% among films, against a bar of 3.5% and 19% for predicting no change", "least_change_taken_as_resolved": "7%"}, "dielectric constant κ": {"bar": "missed, with an error in a change of 37% (45% among films), against a bar of 15% and 90% for predicting no change", "least_change_taken_as_resolved": "57%"}, "Tauc gap": {"bar": "missed, with an error in a change of 23%, against a bar of 9% and 39% for predicting no change", "least_change_taken_as_resolved": "26%"}, "mean bond length": {"bar": "missed, with an error in a change of 2.7% among films, against a bar of 2% and 22% for predicting no change", "least_change_taken_as_resolved": "4%"}, "mean coordination number": {"bar": "missed, with an error in a change of 13% (15% among films), against a bar of 10% and 69% for predicting no change", "least_change_taken_as_resolved": "17%"}}}, "atoms_in_the_cell": {"Hf": 13, "O": 71, "Ta": 18}, "density_g_per_cm3": 8.077, "youngs_modulus_gpa": 114.913, "mean_coordination": 5.806, "mean_bond_length_angstrom": 2.021, "formation_energy_ev_per_atom": -3.279, "bulk_modulus_gpa": 80.437, "shear_modulus_gpa": 45.532, "failures": [], "structure_from_the_learned_potential": {"cubic_cell_side_angstrom": 11.271, "positions_angstrom": {"Hf": [[9.407, 6.571, 1.002], [0.453, 7.533, 9.954], [1.418, 4.409, 0.075], [6.446, 0.537, 2.202], [6.733, 8.562, 0.04], [4.277, 10.324, 9.197], [2.952, 0.789, 1.353], [3.52, 8.859, 0.884], [2.079, 2.196, 9.266], [9.814, 8.922, 6.783], [7.313, 0.28, 10.216], [0.092, 9.875, 0.498], [10.224, 4.425, 7.069]], "O": [[2.824, 9.44, 7.817], [0.672, 8.834, 6.859], [4.538, 4.489, 2.417], [2.491, 2.218, 11.269], [0.858, 4.841, 7.415], [2.504, 2.781, 7.294], [3.835, 10.268, 2.366], [7.949, 8.055, 7.485], [7.485, 5.902, 3.567], [10.26, 8.201, 0.124], [7.697, 9.644, 9.998], [6.809, 3.219, 7.387], [1.762, 5.331, 3.687], [8.273, 1.394, 5.569], [10.577, 0.75, 3.756], [6.064, 6.884, 6.173], [10.495, 9.953, 4.991], [9.456, 7.559, 5.203], [6.827, 5.732, 8.367], [4.368, 4.886, 7.322], [1.964, 9.483, 4.595], [4.732, 6.586, 3.741], [3.29, 10.702, 11.203], [2.346, 0.558, 3.738], [4.81, 8.741, 10.434], [5.553, 9.539, 7.679], [4.302, 9.058, 5.448], [0.586, 9.604, 9.627], [4.658, 1.673, 2.146], [0.396, 0.988, 9.095], [1.091, 0.03, 1.641], [0.325, 3.196, 10.0], [10.757, 5.003, 5.133], [10.207, 7.584, 8.478], [1.174, 0.427, 6.364], [5.286, 7.814, 1.473], [5.436, 0.5, 9.785], [5.921, 4.162, 4.974], [9.916, 2.553, 7.32], [3.75, 0.46, 5.889], [10.19, 6.054, 2.775], [6.451, 10.427, 0.802], [6.976, 2.574, 2.951], [8.093, 9.923, 5.878], [9.441, 5.084, 8.763], [8.119, 11.035, 3.063], [10.014, 2.51, 0.742], [11.236, 5.841, 11.129], [2.751, 7.801, 2.48], [8.341, 4.735, 0.983], [2.76, 5.624, 0.882], [7.437, 0.355, 8.109], [10.299, 10.622, 7.677], [2.716, 0.364, 8.752], [11.105, 9.384, 2.467], [2.65, 4.23, 9.552], [0.96, 2.763, 4.693], [7.83, 7.748, 1.695], [0.895, 3.633, 1.834], [1.652, 8.458, 0.193], [7.985, 6.943, 10.577], [8.447, 5.117, 6.136], [3.661, 2.78, 4.565], [10.074, 0.023, 11.024], [7.544, 1.567, 0.727], [2.674, 6.71, 6.415], [9.649, 3.498, 3.216], [6.56, 8.703, 4.244], [5.618, 0.058, 4.052], [8.619, 1.966, 9.518], [2.073, 6.744, 9.058]], "Ta": [[3.94, 10.626, 4.337], [8.506, 3.081, 1.736], [6.312, 7.332, 3.076], [3.163, 6.037, 2.685], [0.287, 4.03, 3.559], [9.162, 5.953, 4.478], [6.111, 4.984, 6.695], [2.492, 8.518, 6.22], [5.141, 3.194, 3.51], [8.393, 6.628, 8.795], [0.597, 10.628, 3.609], [2.548, 5.317, 7.944], [0.924, 10.633, 8.016], [10.288, 1.749, 10.306], [2.381, 1.789, 5.703], [6.474, 8.733, 6.307], [9.017, 11.209, 4.63], [8.091, 1.889, 7.406]]}}, "structure_relaxed_by_dft": {"cubic_cell_side_angstrom": 11.134, "positions_angstrom": {"Hf": [[9.262, 6.361, 0.999], [0.434, 7.383, 9.824], [1.453, 4.333, 0.093], [6.244, 0.387, 2.104], [6.578, 8.151, 0.169], [4.264, 10.147, 9.11], [2.901, 0.795, 1.312], [3.4, 8.703, 0.847], [2.129, 2.21, 9.142], [9.701, 8.931, 6.616], [7.459, 11.062, 10.132], [11.043, 9.772, 0.361], [10.029, 4.427, 7.211]], "O": [[2.785, 9.317, 7.705], [0.662, 8.776, 6.707], [4.561, 4.558, 2.38], [2.49, 2.25, 11.129], [0.782, 4.888, 7.434], [2.516, 2.933, 7.189], [4.115, 10.209, 2.229], [7.867, 8.129, 7.252], [7.368, 5.701, 3.59], [9.994, 8.043, 0.03], [7.604, 8.949, 9.722], [6.634, 3.189, 7.433], [1.685, 5.313, 3.655], [8.428, 1.589, 5.652], [10.537, 0.815, 3.594], [6.171, 6.862, 5.83], [10.377, 9.919, 4.857], [9.365, 7.468, 5.12], [6.795, 5.989, 8.208], [4.404, 5.004, 7.287], [1.953, 9.426, 4.485], [4.525, 6.533, 3.904], [3.198, 10.535, 11.033], [2.358, 0.537, 3.513], [4.696, 8.51, 10.37], [5.476, 9.397, 7.581], [4.273, 8.98, 5.364], [0.575, 9.461, 9.484], [4.599, 1.713, 2.015], [0.519, 0.911, 9.131], [1.029, 11.11, 1.476], [0.343, 3.228, 9.78], [10.547, 4.803, 5.191], [10.074, 7.718, 8.354], [1.162, 0.519, 6.315], [5.127, 7.502, 1.566], [5.552, 0.278, 9.784], [5.832, 4.092, 4.968], [9.777, 2.543, 7.812], [3.667, 0.471, 5.796], [10.101, 5.777, 2.805], [6.672, 10.054, 0.766], [6.884, 2.498, 2.886], [7.979, 9.956, 5.666], [9.31, 5.393, 8.729], [8.019, 11.114, 3.015], [9.928, 2.343, 0.569], [11.089, 5.732, 11.055], [2.652, 7.809, 2.526], [8.27, 4.522, 0.999], [2.716, 5.662, 0.847], [7.421, 0.161, 7.984], [10.2, 10.608, 7.558], [2.818, 0.415, 8.585], [10.828, 9.251, 2.336], [2.699, 4.213, 9.473], [0.93, 2.738, 4.654], [7.709, 7.513, 1.824], [0.933, 3.506, 1.829], [1.519, 8.332, 0.205], [7.75, 6.569, 10.645], [8.281, 4.966, 6.135], [3.601, 2.761, 4.434], [9.684, 11.1, 10.596], [7.407, 1.363, 0.713], [2.587, 6.598, 6.267], [9.552, 3.249, 3.149], [6.41, 8.773, 4.04], [5.566, 0.267, 4.075], [8.221, 1.898, 9.528], [2.122, 6.72, 8.965]], "Ta": [[3.926, 10.55, 4.242], [8.419, 2.841, 1.669], [6.166, 7.152, 3.217], [3.099, 6.024, 2.682], [0.218, 3.995, 3.491], [9.032, 5.823, 4.493], [6.166, 4.983, 6.653], [2.465, 8.41, 6.086], [5.129, 3.191, 3.431], [8.238, 7.021, 8.842], [0.577, 10.47, 3.433], [2.556, 5.277, 7.846], [0.982, 10.518, 7.904], [10.098, 1.813, 9.913], [2.359, 1.879, 5.63], [6.393, 8.746, 6.112], [8.965, 0.14, 4.552], [7.917, 1.836, 7.496]]}}, "run_times": ["melt and quench on the learned potential PET-MAD-S 1.6 (with VASP's single points, to correct its pressure), 3 runs (102 atoms): 6,448 to 11,644 s each on 4 vCPUs (AMD EPYC).", "r²SCAN+rVV10 relaxation in VASP, 6 runs (98 to 102 atoms): 469 to 3,052 s each on 16 vCPUs (AMD EPYC, Intel Xeon).", "r²SCAN response to a field in VASP, 4 runs (98 to 102 atoms): 1,557 to 2,484 s each on 16 vCPUs (AMD EPYC, Intel Xeon).", "r²SCAN response to a field in VASP (again, by damped steps, as the Born charges had missed their sum rule) (102 atoms): 4,339 s on 16 vCPUs (AMD EPYC).", "r²SCAN+rVV10 force constants in VASP, 4 runs (98 to 102 atoms): 598 to 885 s each on 16 vCPUs (AMD EPYC, Intel Xeon).", "r²SCAN+rVV10 elastic constants in VASP, 6 runs (98 to 102 atoms): 880 to 1,564 s each on 16 vCPUs (AMD EPYC).", "HSE06 levels in VASP, 4 runs (98 to 102 atoms): 168 to 384 s each on 16 vCPUs (AMD EPYC, Intel Xeon).", "r²SCAN optical spectrum in VASP, 4 runs (98 to 102 atoms): 570 to 826 s each on 16 vCPUs (AMD EPYC, Intel Xeon).", "melt and quench on the learned potential PET-MAD-S 1.6, 3 runs (98 to 102 atoms): 4,179 to 4,637 s each on 4 vCPUs (Intel Xeon)."]}